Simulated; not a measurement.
{"formula": "ScGa2", "space_group": "Imma", "property": "surface energy and work function", "of": {"face": "(0 0 1)", "termination": "Sc, with 2 Ga at 0.78 Å beneath it as cut"}, "method": {"name": "r²SCAN on a slab", "program": "dft", "known_error": "In our r²SCAN tests, work functions were 0.2 eV too low on average and up to 0.7 (37 faces of 16 crystals), and five elements' mean surface energies within 21% of measurement; compounds' are untested."}, "notes": ["The surface stress is rough: in our test on one face of a metal, it went from 0.8 to 1.9 N/m with the mesh and the thickness.", "The cut breaks 44.5 Sc–Ga (2.99 to 3.43 Å), 7.4 Ga–Ga (2.57 Å) and 7.4 Sc–Sc (3.43 Å) bonds per nm², for the two new faces together.", "The slab is bare and stoichiometric. A learned potential (PET-OMat) chose its cut and starting positions, from which r²SCAN relaxed it. A reconstruction may have been missed, and no other thickness was tried."], "caution": "The crystal's structure or ground state is in some doubt; see the notes after the results.", "values": {"surface_energy_J_per_m2": 1.19, "work_function_eV": 3.26, "tensile_surface_stress_averaged_over_directions_N_per_m": 0.9, "outer_atoms_move_out_from_slab_middle_A": {"Sc": -0.25}}, "structure": {"cell": {"a": 4.086, "b": 6.6, "c": 7.868}, "sites": [["Sc", "4e", 0, 0.25, 0.0596], ["Ga", "8h", 0, 0.0466, 0.6588]], "relaxed_in": "r²SCAN", "starting_structure": "a measured one from the Crystallography Open Database", "slab": {"atoms": 24, "thickness_A": 15.7, "surface_cell": {"a": 4.09, "b": 6.6, "gamma": 90.0}}}, "ground_state": {"method": "r²SCAN", "program": "dft", "energy_above_hull_meV_per_atom": 0, "magnetic_order": "none"}, "notes_on_the_results": {"notes": ["Another cut of this face gives 1.35 J/m².", "The remaining notes are on the crystal's structure and ground state.", "Learned potentials relaxed some other structures of this formula and put them higher, and DFT didn't calculate them, so one may still be lower."]}, "run_times": {"this_property": ["The learned potential PET-OMat, first guess at the structure, which DFT may not use (6 atoms): 6 s on 4 vCPUs (Intel Xeon).", "The learned potential PET-OMat, screening and relaxations of candidate slabs, 3 runs (at most 112 atoms): from 29 s (1 face) to 2.2 min (12 faces) on 16 vCPUs (AMD EPYC), summing to 3.2 min.", "r²SCAN relaxation in a fixed cell, 5 runs (cell with vacuum): from 18 s (18 atoms, 81 k-points, 4 steps) to 39 s (30 atoms, 36 k-points, 5 steps) on 16 vCPUs (AMD EPYC), summing to 2.2 min.", "r²SCAN single point, 8 runs: from 19 s (6 atoms, 2,430 k-points) to 34 s (18 atoms, 196 k-points, cell with vacuum) on 16 vCPUs (AMD EPYC), summing to 3.7 min.", "Together these used 2.5 vCPU-hours.", "These runs were for 5 cuts of its faces together."]}}